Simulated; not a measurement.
{"formula": "Rb2NiWS4", "space_group": "Fddd", "property": "orbital make-up of the electronic states", "method": {"name": "r²SCAN+rVV10, with Löwdin's projections of the states", "program": "our DFT code", "known_error": "In our tests on 61 crystals, our DFT code and VASP agreed within 0.05 eV on a centre and 1 point on a share nine times in ten, but another choice of orbitals often changes a share by 10 to 60% of itself, and typically moves a centre by 0.1 eV, or by 0.3 for an early metal's d and 0.7 for a metal's p."}, "notes": ["Our DFT code projects the states on free atoms' orbitals, made orthogonal by Löwdin's method, and our own script averages over energy, so counts and shares are approximate.", "A shell's centre is the mean energy of the middle 80% of its filled states, over all its element's atoms, and its marks are the means around their 10% and 90% points. Its count includes its share of the bonds, so a formally empty shell has one too.", "Energies are from the valence-band top, and states are counted down to −12 eV, or −17 for Rb 4p, W 5d and S 3p. A shell may have gaps between its marks, so its centre is a mean and needn't be a level. Weight in a distant band can pull a mark far out, and the centre too.", "The shares of the highest filled and the lowest empty state are means over any states that are degenerate with them. Those within 0.3 eV can differ, since a flatter band nearby can outweigh that state.", "The rest of the states lies in shells that aren't named, such as most elements' outer s, or in no orbital, as between the atoms. Most metals' empty p shells aren't projected on, so their neighbours' counts and shares take in part of that weight.", "These states are calculated without spin–orbit coupling, which would split Rb 4p and W 5d."], "caution": "The crystal's structure or ground state is in some doubt; see the notes after the results.", "structure": {"origin_choice": 2, "cell": {"a": 5.319, "b": 13.351, "c": 23.355}, "sites": [["Rb", "16g", 0.125, 0.125, 0.3016], ["Ni", "8a", 0.125, 0.125, 0.125], ["W", "8b", 0.125, 0.125, 0.625], ["S", "32h", 0.1246, 0.2784, 0.8214]], "relaxed_in": "r²SCAN+rVV10", "starting_structure": "a calculated one from the Alexandria database"}, "values": {"filled_shells": {"Rb 4p": {"electrons_per_atom": 6.0, "centre_eV": -11.54, "lower_mark_eV": -11.7, "upper_mark_eV": -11.4}, "Ni 3d": {"electrons_per_atom": 8.8, "centre_eV": -1.41, "lower_mark_eV": -3.9, "upper_mark_eV": -0.3}, "W 5d": {"electrons_per_atom": 4.8, "centre_eV": null, "lower_mark_eV": null, "upper_mark_eV": -1.1}, "S 3p": {"electrons_per_atom": 4.7, "centre_eV": -3.78, "lower_mark_eV": -5.3, "upper_mark_eV": -1.4}}, "shares_within_0.3_eV_of_the_valence_band_top_percent": {"Ni 3d": 55, "S 3p": 36, "W 5d": 6, "the rest": 3}, "shares_within_0.3_eV_of_the_conduction_band_bottom_percent": {"W 5d": 52, "S 3p": 30, "Ni 3d": 6, "the rest": 12}, "shares_of_the_highest_filled_state_percent": {"S 3p": 48, "Ni 3d": 45, "W 5d": 5, "the rest": 2}, "shares_of_the_lowest_empty_state_percent": {"W 5d": 52, "S 3p": 24, "Ni 3d": 8, "the rest": 17}}, "ground_state": {"method": "r²SCAN+rVV10", "program": "our DFT code", "energy_above_hull_meV_per_atom": 0, "magnetic_order": "none"}, "notes_on_the_results": {"notes": ["Part of W 5d lies far down, among the s bands, which pull its lower mark down to −9.1 eV, and can pull its centre too, which comes out at −4.12 eV, so neither is given as a value.", "The highest energy at which Rb 4p holds most of the states is −11.40 eV, and the next band begins 5.15 eV above that.", "The remaining notes are on the crystal's structure and ground state.", "At its size, the gap in r²SCAN+rVV10 is typically 20 to 40% too narrow, by our tests, and can be under half the real one."]}, "run_times": {"this_property": ["Our DFT code, r²SCAN+rVV10 single point with density of states (16 atoms, 6×6×6 k-mesh, 12×12×12 k-mesh for the density of states): 2.0 min on 16 vCPUs (Intel Xeon)."]}}